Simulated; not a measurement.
{"formula": "Si", "space_group": "Fd-3m", "property": "thermal expansion", "method": {"name": "the quasi-harmonic approximation to first order (Grüneisen's relation), by finite displacements in r²SCAN", "program": "The DFT code for the forces and stresses, with our own scripts for the phonons and their sums", "known_error": "In our test of r²SCAN on 31 insulators without moments, mostly simple and all bonded in three dimensions, the mean coefficient near 300 K was typically 9% from the measured one, and nine in ten were within 20%."}, "notes": ["The phonons are frozen waves at 6 special wavevectors, in supercells of up to 12 atoms, with the crystal pulled and pushed by up to 0.8%.", "The modes and the stiffness are kept as at 0 K, so above 300 K a real crystal's coefficient usually rises further than these do.", "The full quasi-harmonic approximation, which lets the crystal soften as it swells, tends to overshoot in insulators. Here it takes each frequency as a straight line in the strain, which raised its value by 1 to 8% in our test on seven cubic crystals.", "In our test, a finer set of wavevectors typically moved the Grüneisen parameter of a group of modes by under 0.1, but by up to 0.4, and its mean frequency by up to 6%.", "Left out are defects, melting and other changes of phase, and any anharmonicity beyond the modes' shift with strain.", "A mean coefficient is over the directions, and at one temperature unless a range is named. The bulk moduli are Reuss's bound. Those at 0 and 300 K are the static lattice's at those temperatures' volumes, so they have only the softening that comes from swelling. The modes are grouped by frequency, and their Grüneisen parameters are weighted by heat capacity. Those, the thermal pressures and any compliances are at the volume of 0 K with zero-point motion, and the mean coefficient is the thermal pressure over three times the modulus there."], "values": {"mean_linear_expansion_at_300_K_1e-6_per_K": 2.9, "mean_linear_expansion_by_temperature_1e-6_per_K": {"100 K": -0.2, "200 K": 1.6, "300 K": 2.9, "400 K": 3.5, "500 K": 3.8, "700 K": 4.1, "1000 K": 4.3, "1300 K": 4.3}, "mean_linear_expansion_from_300_to_1000_K_1e-6_per_K": 3.9, "fully_quasi_harmonic_expansion_at_300_K_1e-6_per_K": 2.9, "mean_gruneisen_parameter_at_300_K": 0.5, "mean_frequency_by_third_of_the_modes_cm-1": {"lowest": 159, "middle": 366, "highest": 480}, "gruneisen_parameter_by_third_of_the_modes": {"lowest": -0.5, "middle": 1.0, "highest": 1.2}, "part_of_mean_expansion_by_third_of_the_modes_1e-6_per_K": {"lowest": -1.0, "middle": 1.9, "highest": 2.0}, "thermal_pressure_at_300_K_MPa_per_K": 0.82, "zero_point_swelling_percent_of_volume": 0.48, "volume_at_300_K_Å3_per_atom": 20.29, "density_at_300_K_g_per_cm3": 2.3, "static_bulk_modulus_GPa": 97, "bulk_modulus_at_0_K_GPa": 95, "bulk_modulus_at_300_K_GPa": 95, "heat_capacity_at_constant_pressure_at_300_K_J_per_K_mol_atoms": 19.8, "specific_heat_at_300_K_J_per_g_K": 0.706}, "measured": ["The measured bulk modulus is 97.8 GPa, at 298 K (quoted by Lin et al., arXiv:2412.18482, 2024).", "The measured heat capacity is 20 J/(K·mol of atoms), at 298 K (assessed by Robie and Hemingway, U.S. Geological Survey Bulletin 2131, 1995).", "The measured linear thermal expansion is 2.62 × 10⁻⁶/K, at 300 K (quoted by Adachi, Properties of Semiconductor Alloys, 2009).", "The measured Grüneisen parameter is 0.466, at room temperature, from expansion, elasticity and heat capacity (assessed by Childs, Aerospace Report TR-2002(8565)-7, 2002).", "Measured: Grüneisen parameter 0.44 (single crystal, 300 K).", "Measured: bulk modulus 98.8 GPa (diamond).", "Measured: bulk modulus 98 GPa (isothermal).", "Measured: bulk modulus 99 GPa (experimental reference value).", "Measured: density 2.33 g/cm³ (bulk).", "Measured: density 2.328 g/cm³ (cubic, 300 K).", "Measured: heat capacity 19.7 J/(mol K) (cubic, 300 K).", "Measured: heat capacity 19.8 J/(mol K) (diamond, 298 K).", "Measured: heat capacity 20 J/(mol K) (cubic, single crystal).", "Measured: linear thermal expansion coefficient 2.6 10⁻⁶/K (diamond structure, 298 K).", "Measured: linear thermal expansion coefficient 2.6 10⁻⁶/K (300 K).", "Measured: linear thermal expansion coefficient 2.6 10⁻⁶/K (diamond cubic, 300 K).", "Measured: volume 20.02 Å³/atom (diffraction).", "Measured: volume 20.02 Å³/atom (298 K, diffraction)."], "structure": {"origin_choice": 2, "cell": {"a": 5.444}, "sites": [["Si", "8a", 0.125, 0.125, 0.125]], "relaxed_in": "r²SCAN", "starting_structure": "a measured one from the Crystallography Open Database"}, "ground_state": {"method": "r²SCAN", "program": "dft", "energy_above_hull_meV_per_atom": 0, "magnetic_order": "none"}, "notes_on_the_results": {"notes": ["The wavevectors were chosen by the learned potentials PET-OMAD and PET-MAD, which give 2.3 and 4.2 × 10⁻⁶/K for the mean coefficient, on structures that the potentials relaxed and DFT didn't. In our tests such a set typically missed a denser one's mean coefficient by 1%, and one time in ten by 4%.", "Modes with a negative Grüneisen parameter, which stiffen as the crystal swells, take 1.1 × 10⁻⁶/K from the mean coefficient, which is 28% of what the rest adds. They lie at 154 cm⁻¹ on average.", "In DFT the crystal passes our test of stability at the wavevectors that give these numbers, near the volume that zero-point motion gives it. It is stable throughout the zone in the learned potentials PET-OMAD, PET-MAD and PET-OMat, on structures that the potentials relaxed and DFT didn't.", "A separate calculation of its harmonic spectrum, by frozen waves, found no imaginary mode at its own wavevectors.", "The remaining notes are on the crystal's structure and ground state.", "At its size, the gap in r²SCAN is typically 20 to 40% too narrow, by our tests, and can be under half the real one."]}, "run_times": {"this_property": ["The learned potential PET-OMAD, relaxation, and quasi-harmonic phonons in supercells (2-atom unit cell): 27 s on 4 vCPUs (AMD EPYC).", "The learned potential PET-MAD, relaxation, and quasi-harmonic phonons in supercells (2-atom unit cell): 44 s on 4 vCPUs (AMD EPYC).", "The learned potential PET-OMat, relaxation, and quasi-harmonic phonons in supercells (2-atom unit cell): 30 s on 4 vCPUs (AMD EPYC).", "r²SCAN single point, 8 runs: from 1 s (2 atoms, 11×11×11 k-mesh) to 37 s (4 atoms, 648 k-points) on 4 vCPUs (Intel Xeon), summing to 87 s.", "r²SCAN single point, 18 runs (12 atoms): from 10 s (6×6×6 k-mesh) to 48 s (216 k-points) on 16 vCPUs (Intel Xeon), summing to 7.2 min.", "Together these used 2.1 vCPU-hours."]}}